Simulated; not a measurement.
{"formula": "Li2LaNpTe4", "space_group": "P2/m", "property": "refractive index and optical absorption", "method": {"name": "r²SCAN+rVV10 by independent particles, moved to HSE06's gap, without excitons, local fields, phonons or spin–orbit coupling", "program": "dft", "known_error": "We have no test on magnets, and in our tests on 54 other crystals with direct gaps over 1.2 eV, it missed the refractive index measured below the gap by 3% on average."}, "notes": ["Spin–orbit coupling, which is left out, splits a partly filled f shell, and may change the gap and this spectrum markedly.", "The onsets share the error of HSE06's gap. We have no test on such magnets, and in our tests on four magnetic dioxides of actinides HSE06 missed the measured gap by 0.3 eV on average.", "The remaining notes are on the crystal's structure and ground state.", "A partly filled 5f shell has several states in r²SCAN, and a calculation can end in one that is up to 0.1 eV per atom above the lowest, with another gap and another ranking of the magnetic orders.", "The ground state's moments on neptunium are the spins alone, without the orbital moments that spin–orbit coupling brings. The real moments on neptunium, and their order, may be quite different, or they may vanish.", "With moments on an open 5f shell, the gap in r²SCAN+rVV10 was typically one to two thirds of HSE06's in our tests, both without spin–orbit coupling, which may narrow them.", "With spin–orbit coupling a gap in r²SCAN+rVV10 is usually too narrow, so it needn't be nearer the real one than the gap without.", "r²SCAN+rVV10 can choose the wrong magnetic order, or give one to a crystal that really has none."], "values": {"refractive_index_at_long_wavelengths": 2.78, "electronic_permittivity": 7.72, "refractive_index_at_589_nm": 3.3, "refractive_index_at_589_nm_by_polarisation": {"nearly perpendicular to the bc plane": 3.05, "along b": 3.29, "at 6° from c": 3.55}, "birefringence_at_long_wavelengths": 0.194, "birefringence_at_589_nm": 0.505, "abbe_number": null, "onset_of_direct_absorption_at_1_per_μm_eV": 1.84, "onset_above_band_gap_eV": 0.35, "onset_of_direct_absorption_at_10_per_μm_eV": 2.32, "direct_absorption_at_589_nm_per_μm": 6.0, "efficiency_of_an_ideal_solar_cell_0.5_μm_thick_by_direct_absorption_percent": 22.0}, "structure": {"cell": {"a": 7.496, "b": 4.485, "c": 7.782, "beta": 110.1}, "sites": [["Li", "1a", 0, 0, 0], ["Li", "1f", 0, 0.5, 0.5], ["La", "1e", 0.5, 0.5, 0], ["Np", "1g", 0.5, 0, 0.5], ["Te", "2m", 0.2365, 0, 0.741], ["Te", "2n", 0.2386, 0.5, 0.2506]], "relaxed_in": "r²SCAN+rVV10", "starting_structure": "a calculated one from the Alexandria database"}, "ground_state": {"method": "r²SCAN+rVV10", "program": "dft", "energy_above_hull_meV_per_atom": 16, "magnetic_order": "antiferromagnetic"}, "notes_on_the_results": {"notes": ["Every transition is moved up by 0.47 eV, which makes the least direct gap 1.50 eV, as in HSE06. That is also its band gap, to within 0.02 eV.", "The transition across r²SCAN+rVV10's least direct gap is weak: its Kane energy 2|p|²/m is 0.04 eV, as a mean over polarisations. The first transition at that point whose mean Kane energy is 1 eV or more lies 1.51 eV higher.", "Direct absorption that is under 1 per μm, but can still matter in a thick piece, begins at the least direct gap of 1.50 eV.", "Some polarisation reaches 1 per μm at 1.77 eV, and at 1.91 eV all of them do, a spread of 0.14 eV. The first polarisation lies at 33° from c and the last along b, 90° apart.", "Up to 9 eV, the mean ε₂, smoothed by 0.1 eV, has peaks of 8.2 at 3.3 eV and 11 at 5.9 eV.", "Light of 589 nm lies above the direct gap, so the index there is the real part of a complex one, which we haven't tested and which can change fast with the wavelength. The mean index doesn't rise from 656 nm to 486, where it is 3.27 and 3.20, so it has no Abbe number.", "Sunlight (AM1.5G) offers 29.2 mA/cm² above the band gap of 1.49 eV, of which a film 500 nm thick on a mirror, with no reflection at its front, absorbs 20.1. With only the radiative loss of a perfect absorber with that gap, a film's efficiency would be 22.0%.", "In a magnet one shift for all transitions is crude, and those within an ion's own shell, which colour many such crystals, are missing. With Np, spin–orbit coupling could lower the edge by anything from almost nothing to about 1.2 eV, and no value from this spectrum is corrected for that. If p, d or f levels of Np and Te form a band edge, spin–orbit coupling mixes them, which can brighten a weak or forbidden transition, though not one that parity forbids, and can shrink the spread between polarisations. r²SCAN+rVV10 misplaces the f levels of La and Np, so the transitions from or to them are unreliable."]}, "run_times": {"this_property": ["HSE06 single point with band energies (16 atoms, 20 k-points, bands at 6 k-points, spin-polarised): 21 min on 16 vCPUs (Intel Xeon).", "HSE06 single point with band energies (16 atoms, 20 k-points, bands at 6 k-points, spin-polarised): 10 min on 32 vCPUs (Intel Xeon).", "PBEsol+U single point, 2 runs (16 atoms, 6 k-points, spin-polarised): 27 to 79 s each on 4 vCPUs (Intel Xeon).", "PBEsol+U search for the lowest filling of the orbitals (16 atoms, 6 k-points, spin-polarised, light settings): 4.7 min on 4 vCPUs (Intel Xeon).", "r²SCAN+rVV10 single point with independent-particle optics, 2 runs (16 atoms, 90 k-points, spin-polarised): 3.2 min (1 k-point for the optics, 74 empty bands) and 36 min (134 empty bands, k·p interpolation between the k-points) on 16 vCPUs (Intel Xeon).", "Together these used 22 vCPU-hours."]}}